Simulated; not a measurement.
{"subject": "Diffusion of Ru along the Σ5 (001) twist boundary of Mo (bcc)", "series": ["Solutes and the host's own atoms diffusing along the Σ5 (001) twist boundary of Mo (bcc), in which the moving element changes", "Diffusion of Ru along grain boundaries of Mo (bcc), in which the boundary changes", "Diffusion of Ru along the Σ5 (001) twist boundary of metals, in which the host changes"], "method": "Plane-wave PAW r²SCAN, at a cutoff of 450 eV, with no spin–orbit coupling, zero-point energy, tunnelling or entropy. The periodic cell has 164 sites and one defect, 10.0 Å from its images. Its size is fixed, as are the atoms at its second boundary, 13.1 Å away. The perfect crystal's cell has 128 sites, and meshes that are about as dense. A learned potential proposed the defect's forms and the hops between them, some of several atoms at once, within about 4.5 Å of the boundary. An optimiser of ours then relaxed on r²SCAN's forces the forms that might be lowest, and the forms and saddles of the lowest routes, aiming at 0.03 eV/Å, on 4 k-points and with a Gaussian smearing of 0.25 eV. Those runs had no spin. It passed by those of the host's hops that the potential, corrected by the case's DFT results, put about 0.3 eV or more under their route's top. Hops in which atoms pass from site to site in a ring round the cell were left out. Each relaxed hop was traced from end to end, in steps that move no atom by more than about 1 Å, so a short one may have no points but its ends and its top. No frequencies were calculated. Each energy is a single point on 22 k-points, with a search for lower electronic states, extrapolated from a smearing of 0.15 eV. There the program solves a few k-points and interpolates to the rest, and the search's trials take a coarser mesh. The other methods are such single points on r²SCAN's deciding structures, on 22 k-points, scaled to their own volume of Mo: PBEsol (360 eV, lengths × 0.9932) and RPBE (360 eV, lengths × 1.008). Lengths, charges and moments are r²SCAN's. A route is a chain of hops that carries Ru on without end, at least partly along the named direction, and its migration barrier is its highest point over that defect's lowest form. A guest and its vacancy or extra atom travel together, within about half the cell's width, so routes on which they part are left out. Each activation energy counts from the lowest state in its own cell, so where the boundary binds the mover it can have a higher one than the crystal and still carry more. An activation energy adds the cost of forming that defect from the lowest state of Ru in the same cell, with the host's atoms taken from or given to the perfect crystal.", "known_errors": "In random cases without a gap, a second search, twice as hard and on another potential, changed the easiest direction's value by 0.03 eV on average (2% of the mean value), and by over 0.1 eV in 4 of 32, and the other direction's by 0.02 eV on average (1% of the mean value), and by over 0.1 eV in 3 of 32. In tests, mostly of metals' grain boundaries, a new search in a cell of about twice the area changed the easiest direction's value by 0.15 eV on average (8% of the mean value), and by over 0.1 eV in 7 of 12, and the other direction's by 0.13 eV on average (6% of the mean value), and by over 0.1 eV in 3 of 11. One ordered boundary or interface at 0 K isn't a real one, which is more disordered and has many routes.", "lab_check": "This sort missed its lab check, of activation energies in metals. Differences between guests in one metal were off by 0.41 eV, or 148% of their measured size. Differences between metals' self-diffusion were off by 0.50 eV, or 54% of their measured size. Most guests' measurements are of the triple product, which includes segregation, and were compared with the route's top over the guest in the perfect crystal. The median of three of our higher-energy boundaries stood for a polycrystal. Each was taken in its easiest direction, though a real polycrystal needs the harder ones too.", "clean_boundary": {"method": "r²SCAN", "crystal": "bcc", "sigma": 5, "disorientation_deg": 36.87, "energy_J_m2": 2.285, "excess_volume_A": 0.18, "work_of_separation_J_m2": 4.71, "roomiest_hole_radius_A": 2.09, "roomiest_hole_radius_in_the_bulk_A": 1.76, "repeat_in_coincidence_cells": 1, "found_by": "A search of 1,030 trials on interatomic potentials, ranked by the learned PET-MAD, varied the grains' slide, the boundary's number of atoms and its repeat, at the crystal's composition. r²SCAN relaxed the lowest candidates, and this is the lowest of those that ended soundly, or the simplest that ties with it. Another form lies within 3% of its energy."}, "in_the_perfect_crystal": [{"defect": "Ru on a site", "searched": {"PET-MAD": {"starts": 5, "forms": 1}, "r²SCAN": {"forms": 1}}, "forms": [{"form": "A", "Ru": {"neighbours_A": {"Mo": [2.74, 2.74, 2.74, 2.74, 2.74, 2.74, 2.74, 2.75, 3.12, 3.12, 3.12, 3.12, 3.12, 3.12]}, "next_atom_beyond_those_A": 4.45, "Voronoi_volume_A3": 15.7, "from_the_nearest_Mo_site_A": 0.0, "Bader_charge_e": -0.86}, "over_the_lowest_form_eV": {"r²SCAN": 0.0}}], "lowest_form_over_the_lowest_state_of_Ru_here_eV": {"r²SCAN": 0.0, "PBEsol": 0.0, "RPBE": 0.0}}, {"defect": "Ru in place of Mo, with one Mo vacancy", "searched": {"PET-MAD": {"starts": 25, "forms": 5, "paths": 10}, "r²SCAN": {"forms": 2, "paths": 2, "further_tops_looked_at": 1}}, "forms": [{"form": "A", "Ru": {"neighbours_A": {"Mo": [2.69, 2.71, 2.72, 2.72, 2.73, 2.73, 2.73, 3.11, 3.12, 3.12, 3.13, 3.13, 3.13]}, "next_atom_beyond_those_A": 4.44, "Voronoi_volume_A3": 17.0, "from_the_nearest_Mo_site_A": 0.01, "Bader_charge_e": -0.82}, "emptiest_Mo_site_before_it_was_emptied": {"neighbours_A": {"Mo": [2.73, 2.73, 2.73, 2.73, 2.73, 2.73, 2.73, 2.73, 3.15, 3.15, 3.15, 3.15, 3.15, 3.15]}, "next_atom_beyond_those_A": 4.46, "Voronoi_volume_A3": 15.6}, "nearest_atom_to_that_site_now_A": 2.69, "Ru_to_that_A": 2.74, "over_the_lowest_form_eV": {"r²SCAN": 0.0}}, {"form": "B", "Ru": {"neighbours_A": {"Mo": [2.69, 2.69, 2.7, 2.7, 2.77, 2.77, 2.77, 2.77, 3.12, 3.12, 3.12, 3.12, 3.18]}, "next_atom_beyond_those_A": 4.39, "Voronoi_volume_A3": 15.9, "from_the_nearest_Mo_site_A": 0.05, "Bader_charge_e": -0.93}, "emptiest_Mo_site_before_it_was_emptied": {"neighbours_A": {"Mo": [2.73, 2.73, 2.73, 2.73, 2.73, 2.73, 2.73, 2.73, 3.15, 3.15, 3.15, 3.15, 3.15, 3.15]}, "next_atom_beyond_those_A": 4.46, "Voronoi_volume_A3": 15.6}, "nearest_atom_to_that_site_now_A": 2.7, "Ru_to_that_A": 3.1, "over_the_lowest_form_eV": {"r²SCAN": 0.2}}], "lowest_form_over_the_lowest_state_of_Ru_here_eV": {"r²SCAN": 2.68, "PBEsol": 2.62, "RPBE": 2.41}, "main_hops": [{"hop": 1, "between_forms": ["A", "A"], "atoms_that_move_A": [["Ru", 2.75]], "Ru_at_the_top": {"neighbours_A": {"Mo": [2.65, 2.65, 2.65, 2.65, 2.65, 2.65]}, "next_atom_beyond_those_A": 3.34, "Voronoi_volume_A3": 19.0, "Bader_charge_e": -0.61}, "top_over_its_two_ends_eV": {"r²SCAN": [1.16, 1.16]}, "top_over_the_lowest_form_eV": {"r²SCAN": 1.16}}, {"hop": 2, "between_forms": ["A", "B"], "atoms_that_move_A": [["Mo", 2.67]], "Mo_at_the_top": {"neighbours_A": {"Mo": [2.62, 2.63, 2.68, 2.69, 2.72], "Ru": [2.64]}, "next_atom_beyond_those_A": 3.24, "Voronoi_volume_A3": 19.2, "Bader_charge_e": 0.22}, "top_over_its_two_ends_eV": {"r²SCAN": [1.24, 1.05]}, "top_over_the_lowest_form_eV": {"r²SCAN": 1.24}}], "lowest_route_in_any_direction": {"hops_in_a_repeat": 5, "repeat_A": 2.74, "highest_hop": 2, "migration_barrier_eV": {"r²SCAN": 1.24, "PBEsol": 1.13, "RPBE": 1.09}}}, {"defect": "Ru as an interstitial, or on a site beside an interstitial Mo atom", "not_calculated": "The learned potential put this defect's forms, and any routes that it found, over 1 eV above another's."}], "at_the_boundary": [{"defect": "Ru on a site", "searched": {"PET-OMAD": {"starts": 30, "forms": 14}, "r²SCAN": {"forms": 4}}, "forms": [{"form": "A", "Ru": {"height_A": 0.43, "neighbours_A": {"Mo": [2.48, 2.56, 2.65, 2.69, 2.7, 2.7, 2.87, 2.9, 2.95, 3.0]}, "next_atom_beyond_those_A": 3.24, "Voronoi_volume_A3": 15.5, "from_the_nearest_Mo_site_A": 0.06, "Bader_charge_e": -0.87}, "over_the_lowest_form_eV": {"r²SCAN": 0.0}}, {"form": "B", "Ru": {"height_A": 1.96, "neighbours_A": {"Mo": [2.46, 2.59, 2.66, 2.67, 2.77, 2.89, 2.93, 2.97, 3.0, 3.02, 3.05, 3.13]}, "next_atom_beyond_those_A": 3.49, "Voronoi_volume_A3": 15.9, "from_the_nearest_Mo_site_A": 0.04, "Bader_charge_e": -0.85}, "over_the_lowest_form_eV": {"r²SCAN": 0.04}}, {"form": "C", "Ru": {"height_A": 1.96, "neighbours_A": {"Mo": [2.46, 2.59, 2.66, 2.68, 2.78, 2.89, 2.93, 2.97, 3.0, 3.03, 3.04, 3.13]}, "next_atom_beyond_those_A": 3.48, "Voronoi_volume_A3": 15.9, "from_the_nearest_Mo_site_A": 0.04, "Bader_charge_e": -0.85}, "over_the_lowest_form_eV": {"r²SCAN": 0.05}}], "lowest_form_over_the_lowest_state_of_Ru_here_eV": {"r²SCAN": 0.0, "PBEsol": 0.0, "RPBE": 0.0}}, {"defect": "Ru in place of Mo, with one Mo vacancy", "searched": {"PET-OMAD": {"starts": 292, "forms": 313, "paths": 455}, "r²SCAN": {"forms": 28, "paths": 13, "further_tops_looked_at": 13}}, "forms": [{"form": "A", "Ru": {"height_A": 0.38, "neighbours_A": {"Mo": [2.38, 2.58, 2.64, 2.65, 2.75, 2.91, 2.95, 2.96, 2.99, 3.01, 3.16]}, "next_atom_beyond_those_A": 3.48, "Voronoi_volume_A3": 16.1, "from_the_nearest_Mo_site_A": 0.27, "Bader_charge_e": -0.86}, "emptiest_Mo_site_before_it_was_emptied": {"height_A": 1.95, "neighbours_A": {"Mo": [2.66, 2.66, 2.67, 2.67, 2.68, 2.68, 2.78, 2.78, 3.05, 3.07, 3.08, 3.26, 3.26]}, "next_atom_beyond_those_A": 4.14, "Voronoi_volume_A3": 15.3}, "nearest_atom_to_that_site_now_A": 1.57, "Ru_to_that_A": 5.34, "host_atoms_well_off_their_sites": 4, "over_the_lowest_form_eV": {"r²SCAN": 0.0}}, {"form": "B", "Ru": {"height_A": 1.97, "neighbours_A": {"Mo": [2.38, 2.58, 2.64, 2.65, 2.75, 2.91, 2.94, 2.95, 3.0, 3.0, 3.15]}, "next_atom_beyond_those_A": 3.47, "Voronoi_volume_A3": 16.0, "from_the_nearest_Mo_site_A": 0.06, "Bader_charge_e": -0.85}, "emptiest_Mo_site_before_it_was_emptied": {"height_A": 0.39, "neighbours_A": {"Mo": [2.52, 2.56, 2.65, 2.67, 2.74, 2.78, 2.9, 2.93, 3.02, 3.02, 3.23, 3.24]}, "next_atom_beyond_those_A": 4.04, "Voronoi_volume_A3": 15.8}, "nearest_atom_to_that_site_now_A": 1.57, "Ru_to_that_A": 5.01, "host_atoms_well_off_their_sites": 1, "over_the_lowest_form_eV": {"r²SCAN": 0.01}}, {"form": "C", "Ru": {"height_A": 0.41, "neighbours_A": {"Mo": [2.42, 2.55, 2.62, 2.64, 2.66, 2.81, 2.83, 2.98, 3.01, 3.1]}, "next_atom_beyond_those_A": 3.24, "Voronoi_volume_A3": 15.5, "from_the_nearest_Mo_site_A": 0.14, "Bader_charge_e": -0.9}, "emptiest_Mo_site_before_it_was_emptied": {"height_A": 0.39, "neighbours_A": {"Mo": [2.51, 2.57, 2.65, 2.66, 2.74, 2.78, 2.9, 2.93, 3.02, 3.02, 3.22, 3.24]}, "next_atom_beyond_those_A": 4.04, "Voronoi_volume_A3": 15.8}, "nearest_atom_to_that_site_now_A": 1.54, "Ru_to_that_A": 4.55, "host_atoms_well_off_their_sites": 1, "over_the_lowest_form_eV": {"r²SCAN": 0.05}}, {"form": "D", "Ru": {"height_A": 1.1, "neighbours_A": {"Mo": [2.53, 2.63, 2.63, 2.64, 2.7, 2.74, 2.77, 2.83, 2.9, 3.07]}, "next_atom_beyond_those_A": 3.3, "Voronoi_volume_A3": 15.6, "from_the_nearest_Mo_site_A": 1.18, "Bader_charge_e": -0.83}, "emptiest_Mo_site_before_it_was_emptied": {"height_A": 1.95, "neighbours_A": {"Mo": [2.66, 2.66, 2.67, 2.67, 2.68, 2.68, 2.78, 2.78, 3.05, 3.07, 3.08, 3.26, 3.26]}, "next_atom_beyond_those_A": 4.14, "Voronoi_volume_A3": 15.3}, "nearest_atom_to_that_site_now_A": 1.54, "Ru_to_that_A": 1.6, "host_atoms_well_off_their_sites": 3, "over_the_lowest_form_eV": {"r²SCAN": 0.13}}, {"form": "E", "Ru": {"height_A": 1.95, "neighbours_A": {"Mo": [2.56, 2.6, 2.64, 2.66, 2.68, 2.7, 2.78, 2.94, 3.01, 3.05, 3.11]}, "next_atom_beyond_those_A": 3.38, "Voronoi_volume_A3": 15.8, "from_the_nearest_Mo_site_A": 0.07, "Bader_charge_e": -0.86}, "emptiest_Mo_site_before_it_was_emptied": {"height_A": 0.39, "neighbours_A": {"Mo": [2.51, 2.57, 2.65, 2.66, 2.74, 2.78, 2.9, 2.93, 3.02, 3.02, 3.22, 3.24]}, "next_atom_beyond_those_A": 4.04, "Voronoi_volume_A3": 15.8}, "nearest_atom_to_that_site_now_A": 1.57, "Ru_to_that_A": 2.73, "host_atoms_well_off_their_sites": 1, "over_the_lowest_form_eV": {"r²SCAN": 0.51}}, {"form": "F", "Ru": {"height_A": 1.97, "neighbours_A": {"Mo": [2.66, 2.67, 2.67, 2.67, 2.69, 2.7, 2.79, 2.79, 2.98, 3.05, 3.05, 3.15, 3.15]}, "next_atom_beyond_those_A": 4.15, "Voronoi_volume_A3": 15.2, "from_the_nearest_Mo_site_A": 0.03, "Bader_charge_e": -0.9}, "emptiest_Mo_site_before_it_was_emptied": {"height_A": 0.39, "neighbours_A": {"Mo": [2.51, 2.57, 2.65, 2.66, 2.74, 2.78, 2.9, 2.93, 3.02, 3.02, 3.22, 3.24]}, "next_atom_beyond_those_A": 4.04, "Voronoi_volume_A3": 15.8}, "nearest_atom_to_that_site_now_A": 1.52, "Ru_to_that_A": 5.17, "host_atoms_well_off_their_sites": 1, "over_the_lowest_form_eV": {"r²SCAN": 0.6}}, {"form": "G", "Ru": {"height_A": 1.95, "neighbours_A": {"Mo": [2.63, 2.64, 2.65, 2.67, 2.68, 2.71, 2.79, 2.91, 2.94, 3.0, 3.05, 3.33, 3.35]}, "next_atom_beyond_those_A": 4.11, "Voronoi_volume_A3": 15.3, "from_the_nearest_Mo_site_A": 0.09, "Bader_charge_e": -0.89}, "emptiest_Mo_site_before_it_was_emptied": {"height_A": 0.39, "neighbours_A": {"Mo": [2.51, 2.57, 2.65, 2.66, 2.74, 2.78, 2.9, 2.93, 3.02, 3.02, 3.22, 3.24]}, "next_atom_beyond_those_A": 4.04, "Voronoi_volume_A3": 15.8}, "nearest_atom_to_that_site_now_A": 2.18, "Ru_to_that_A": 4.99, "over_the_lowest_form_eV": {"r²SCAN": 0.87}}], "lowest_form_over_the_lowest_state_of_Ru_here_eV": {"r²SCAN": 1.25, "PBEsol": 1.43, "RPBE": 1.28}, "main_hops": [{"hop": 1, "between_forms": ["E", "D"], "atoms_that_move_A": [["Ru", 1.56], ["Mo", 1.37], ["Mo", 1.2]], "Ru_at_the_top": {"height_A": 1.45, "neighbours_A": {"Mo": [2.43, 2.46, 2.6, 2.78, 2.95, 2.97, 3.0, 3.06]}, "next_atom_beyond_those_A": 3.16, "Voronoi_volume_A3": 17.1, "Bader_charge_e": -0.74}, "top_over_its_two_ends_eV": {"r²SCAN": [0.51, 0.88]}, "top_over_the_lowest_form_eV": {"r²SCAN": 1.02}}, {"hop": 2, "between_forms": ["one that isn't listed", "one that isn't listed"], "atoms_that_move_A": [["Mo", 2.36]], "Mo_at_the_top": {"height_A": 0.0, "neighbours_A": {"Mo": [2.42, 2.43, 2.6, 2.64]}, "next_atom_beyond_those_A": 2.94, "Voronoi_volume_A3": 18.3, "Bader_charge_e": -0.01}, "top_over_the_lowest_form_eV": {"r²SCAN": 1.45}}, {"hop": 3, "between_forms": ["one that isn't listed", "one that isn't listed"], "atoms_that_move_A": [["Mo", 2.19]], "Mo_at_the_top": {"height_A": 0.03, "neighbours_A": {"Mo": [2.42, 2.44, 2.6, 2.63]}, "next_atom_beyond_those_A": 2.92, "Voronoi_volume_A3": 18.2, "Bader_charge_e": -0.03}, "top_over_the_lowest_form_eV": {"r²SCAN": 1.51}}, {"hop": 4, "between_forms": ["G", "F"], "atoms_that_move_A": [["Mo", 2.22], ["Mo", 1.53]], "Mo_at_the_top": {"height_A": 0.02, "neighbours_A": {"Mo": [2.43, 2.43, 2.61, 2.65]}, "next_atom_beyond_those_A": 2.95, "Voronoi_volume_A3": 18.2, "Bader_charge_e": -0.05}, "top_over_its_two_ends_eV": {"r²SCAN": [0.66, 0.93]}, "top_over_the_lowest_form_eV": {"r²SCAN": 1.53}}], "lowest_route_along_[310]": {"highest_hop": 4, "migration_barrier_eV": {"r²SCAN": 1.53, "PBEsol": 1.49, "RPBE": 1.42}}, "lowest_route_along_[-130]": {"highest_hop": 4, "migration_barrier_eV": {"r²SCAN": 1.53, "PBEsol": 1.49, "RPBE": 1.42}}}, {"defect": "Ru as an interstitial, or on a site beside an interstitial Mo atom", "searched": {"PET-OMAD": {"starts": 263, "forms": 85, "paths": 1397}, "r²SCAN": {"forms": 16, "paths": 11, "further_tops_looked_at": 16}}, "forms": [{"form": "A", "Ru": {"height_A": 2.24, "neighbours_A": {"Mo": [2.37, 2.43, 2.49, 2.7, 2.72, 2.81, 2.82, 2.83, 2.85, 2.88, 3.07]}, "next_atom_beyond_those_A": 3.88, "Voronoi_volume_A3": 14.2, "from_the_nearest_Mo_site_A": 0.6, "Bader_charge_e": -0.97}, "Mo_atom_farthest_off_a_site": {"height_A": 0.93, "neighbours_A": {"Ru": [2.37], "Mo": [2.38, 2.47, 2.65, 2.67, 2.8, 2.81, 2.93, 2.96]}, "next_atom_beyond_those_A": 3.17, "Voronoi_volume_A3": 14.6, "from_the_nearest_Mo_site_A": 1.65}, "Ru_to_that_A": 2.37, "host_atoms_well_off_their_sites": 2, "over_the_lowest_form_eV": {"r²SCAN": 0.0}}, {"form": "B", "Ru": {"height_A": 2.24, "neighbours_A": {"Mo": [2.38, 2.43, 2.49, 2.7, 2.72, 2.82, 2.82, 2.82, 2.85, 2.88, 3.07]}, "next_atom_beyond_those_A": 3.88, "Voronoi_volume_A3": 14.2, "from_the_nearest_Mo_site_A": 0.61, "Bader_charge_e": -0.97}, "Mo_atom_farthest_off_a_site": {"height_A": 0.92, "neighbours_A": {"Mo": [2.37, 2.47, 2.65, 2.67, 2.79, 2.81, 2.93, 2.97], "Ru": [2.38]}, "next_atom_beyond_those_A": 3.17, "Voronoi_volume_A3": 14.6, "from_the_nearest_Mo_site_A": 1.66}, "Ru_to_that_A": 2.38, "host_atoms_well_off_their_sites": 2, "over_the_lowest_form_eV": {"r²SCAN": 0.02}}, {"form": "C", "Ru": {"height_A": 0.45, "neighbours_A": {"Mo": [2.53, 2.54, 2.64, 2.65, 2.66, 2.69, 2.76, 2.84, 2.94, 3.04, 3.15]}, "next_atom_beyond_those_A": 3.47, "Voronoi_volume_A3": 15.2, "from_the_nearest_Mo_site_A": 0.21, "Bader_charge_e": -0.88}, "Mo_atom_farthest_off_a_site": {"height_A": 0.75, "neighbours_A": {"Mo": [2.34, 2.4, 2.42, 2.6, 2.81, 2.82, 2.86, 2.87, 2.96, 2.98]}, "next_atom_beyond_those_A": 3.39, "Voronoi_volume_A3": 14.4, "from_the_nearest_Mo_site_A": 1.27}, "Ru_to_that_A": 3.99, "host_atoms_well_off_their_sites": 2, "over_the_lowest_form_eV": {"r²SCAN": 0.41}}, {"form": "D", "Ru": {"height_A": 0.68, "neighbours_A": {"Mo": [2.38, 2.4, 2.4]}, "next_atom_beyond_those_A": 2.68, "Voronoi_volume_A3": 14.2, "from_the_nearest_Mo_site_A": 1.78, "Bader_charge_e": -0.95}, "over_the_lowest_form_eV": {"r²SCAN": 0.64}}], "lowest_form_over_the_lowest_state_of_Ru_here_eV": {"r²SCAN": 1.65, "PBEsol": 1.65, "RPBE": 1.52}, "main_hops": [{"hop": 1, "between_forms": ["D", "C"], "atoms_that_move_A": [["Mo", 1.86], ["Ru", 1.76]], "Ru_at_the_top": {"height_A": 0.24, "neighbours_A": {"Mo": [2.45, 2.56, 2.57, 2.57, 2.62, 2.64]}, "next_atom_beyond_those_A": 2.93, "Voronoi_volume_A3": 16.1, "Bader_charge_e": -0.77}, "top_over_its_two_ends_eV": {"r²SCAN": [0.71, 0.94]}, "top_over_the_lowest_form_eV": {"r²SCAN": 1.35}}, {"hop": 2, "between_forms": ["one that isn't listed", "one that isn't listed"], "atoms_that_move_A": [["Mo", 1.85], ["Ru", 1.75]], "Ru_at_the_top": {"height_A": 0.22, "neighbours_A": {"Mo": [2.46, 2.55, 2.57, 2.58, 2.63, 2.63]}, "next_atom_beyond_those_A": 2.95, "Voronoi_volume_A3": 16.1, "Bader_charge_e": -0.76}, "top_over_the_lowest_form_eV": {"r²SCAN": 1.36}}, {"hop": 3, "between_forms": ["one that isn't listed", "one that isn't listed"], "atoms_that_move_A": [["Mo", 1.43], ["Mo", 1.11]], "Mo_at_the_top": {"height_A": 1.39, "neighbours_A": {"Mo": [2.57, 2.6, 2.63, 2.73, 2.87, 3.02, 3.03, 3.08, 3.23], "Ru": [2.68]}, "next_atom_beyond_those_A": 3.3, "Voronoi_volume_A3": 17.2, "Bader_charge_e": 0.16}, "top_over_the_lowest_form_eV": {"r²SCAN": 1.37}}, {"hop": 4, "between_forms": ["one that isn't listed", "one that isn't listed"], "atoms_that_move_A": [["Mo", 1.44], ["Mo", 1.11]], "Mo_at_the_top": {"height_A": 1.37, "neighbours_A": {"Mo": [2.58, 2.59, 2.63, 2.72, 2.87, 3.03, 3.03, 3.07], "Ru": [2.69]}, "next_atom_beyond_those_A": 3.25, "Voronoi_volume_A3": 17.2, "Bader_charge_e": 0.16}, "top_over_the_lowest_form_eV": {"r²SCAN": 1.38}}], "lowest_route_along_[310]": {"hops_in_a_repeat": 13, "repeat_A": {"[310]": 4.98, "[-130]": 4.98}, "highest_hop": 4, "migration_barrier_eV": {"r²SCAN": 1.38, "PBEsol": 1.44, "RPBE": 1.33}}, "lowest_route_along_[-130]": {"hops_in_a_repeat": 13, "repeat_A": {"[310]": 4.98, "[-130]": 4.98}, "highest_hop": 4, "migration_barrier_eV": {"r²SCAN": 1.38, "PBEsol": 1.44, "RPBE": 1.33}}}], "result": {"in the perfect crystal": {"carried_in_r²SCAN_by": "Ru in place of Mo, with one Mo vacancy", "activation_energy_eV": {"r²SCAN": 3.93, "PBEsol": 3.76, "RPBE": 3.5}}, "along [310]": {"carried_in_r²SCAN_by": "Ru in place of Mo, with one Mo vacancy", "activation_energy_eV": {"r²SCAN": 2.79, "PBEsol": 2.92, "RPBE": 2.69}}, "along [-130]": {"carried_in_r²SCAN_by": "Ru in place of Mo, with one Mo vacancy", "activation_energy_eV": {"r²SCAN": 2.79, "PBEsol": 2.92, "RPBE": 2.69}}, "segregation_energy_eV_negative_if_bound": {"r²SCAN": -1.13, "PBEsol": -1.09, "RPBE": -1.06}, "easiest_top_over_the_lowest_state_in_the_perfect_crystal_eV": {"r²SCAN": 1.65, "PBEsol": 1.82, "RPBE": 1.64}, "easiest_direction_less_the_perfect_crystal_eV": {"r²SCAN": -1.14, "PBEsol": -0.84, "RPBE": -0.8}, "agreement": "The methods agree on the sign. In r²SCAN, PBEsol and RPBE the activation energy is lower along the boundary. They span 0.34 eV, or 30% of the largest.", "with_the_segregation_energy_counted": {"about": "That difference plus the segregation energy is the change in the activation energy of the flux of Ru, while it's dilute and in equilibrium with the perfect crystal. A strongly bound one soon fills its sites, and then gains less.", "easiest_direction_less_the_perfect_crystal_eV": {"r²SCAN": -2.27, "PBEsol": -1.93, "RPBE": -1.86}, "agreement": "The methods agree on the sign. In r²SCAN, PBEsol and RPBE that flux has a lower activation energy along the boundary. They span 0.41 eV, or 18% of the largest."}, "log10_rates": {"about": "The common logarithm of (kT/h) exp(−E/kT), per second, with that activation energy as E. The prefactor is assumed, and entropies and correlation are left out, so it may be off by a few powers of ten.", "at_100_C": {"easiest direction": {"r²SCAN": -24.8, "PBEsol": -26.5, "RPBE": -23.4, "spread": 3.1}, "perfect crystal": {"r²SCAN": -40.2, "PBEsol": -37.9, "RPBE": -34.4, "spread": 5.8}}, "at_400_C": {"easiest direction": {"r²SCAN": -7.7, "PBEsol": -8.7, "RPBE": -7.0, "spread": 1.7}, "perfect crystal": {"r²SCAN": -16.3, "PBEsol": -15.0, "RPBE": -13.1, "spread": 3.2}}}}, "structures": {"of": "Ru in place of Mo, with one Mo vacancy, at the boundary, relaxed in r²SCAN", "cell_A": [[9.9636, 0.0, 0.0], [0.0, 9.9636, 0.0], [-1.9842, 1.9842, 26.1971]], "boundary_at_z_A": 13.1, "symbols": "Mo Mo Mo Mo Mo Mo Mo Mo Mo Mo Mo Mo Mo Mo Mo Mo Mo Mo Mo Mo Mo Mo Mo Mo Mo Mo Mo Mo Mo Mo Mo Mo Mo Mo Mo Mo Mo Mo Mo Mo Mo Mo Mo Mo Mo Mo Mo Mo Mo Mo Mo Mo Mo Mo Mo Mo Mo Mo Mo Mo Mo Mo Mo Mo Mo Mo Mo Mo Mo Mo Mo Mo Mo Mo Mo Mo Mo Mo Mo Mo Mo Mo Mo Mo Mo Mo Mo Mo Mo Mo Mo Mo Mo Mo Mo Mo Mo Mo Mo Mo Mo Mo Mo Mo Mo Mo Mo Mo Mo Mo Mo Mo Mo Mo Mo Mo Mo Mo Mo Mo Mo Mo Mo Mo Mo Mo Mo Mo Mo Mo Mo Mo Mo Mo Mo Mo Mo Mo Mo Mo Mo Mo Mo Mo Mo Mo Mo Mo Mo Mo Mo Mo Mo Mo Mo Mo Mo Mo Mo Mo Mo Mo Ru", "lowest_form_A": [[8.54, 0.08, 0.0], [5.4, 1.92, 0.0], [1.43, -0.25, 0.39], [2.55, 2.24, 0.39], [3.64, 0.35, 1.73], [5.33, -3.34, 1.73], [6.58, -0.43, 1.92], [7.37, 2.43, 1.92], [4.48, 3.49, 1.95], [4.99, 2.98, 24.25], [3.92, 5.87, 24.27], [6.05, 0.1, 24.27], [3.14, -1.15, 24.47], [1.84, 2.14, 24.47], [3.74, 1.05, 25.81], [1.25, -0.07, 25.81], [13.52, 5.06, 0.0], [10.38, 6.9, 0.0], [6.41, 4.73, 0.39], [7.53, 7.23, 0.39], [8.62, 5.33, 1.73], [10.31, 1.65, 1.73], [11.56, 4.55, 1.92], [12.35, 7.41, 1.92], [9.46, 8.47, 1.95], [9.97, 7.96, 24.25], [8.91, 10.85, 24.27], [11.03, 5.08, 24.27], [8.13, 3.83, 24.47], [6.83, 7.12, 24.47], [8.72, 6.03, 25.81], [6.23, 4.91, 25.81], [1.5, -0.45, 3.4], [2.49, 2.46, 3.4], [4.49, -1.49, 3.42], [5.46, 1.5, 3.42], [8.49, 0.5, 3.42], [5.48, -3.47, 4.97], [3.49, 0.5, 4.96], [7.47, 2.5, 5.01], [6.49, -0.49, 5.01], [4.49, 3.5, 5.01], [1.5, -0.48, 6.56], [4.49, -1.48, 6.56], [2.5, 2.5, 6.56], [5.49, 1.51, 6.56], [8.48, 0.51, 6.57], [0.5, 1.51, 8.15], [3.5, 0.52, 8.14], [2.5, -2.47, 8.16], [6.49, -0.48, 8.16], [4.5, 3.51, 8.15], [1.51, -0.46, 9.73], [4.5, -1.48, 9.74], [5.49, 1.51, 9.7], [2.51, 2.52, 9.7], [8.48, 0.52, 9.71], [0.51, 1.5, 11.3], [2.56, -2.42, 11.32], [3.48, 0.51, 11.3], [4.52, 3.54, 11.28], [6.46, -0.47, 11.3], [2.64, 2.65, 12.78], [1.47, -0.3, 13.03], [4.55, -1.57, 12.97], [5.4, 1.48, 12.77], [6.12, 0.02, 14.75], [4.66, 2.96, 14.78], [1.89, 1.83, 14.93], [-0.84, 0.96, 15.04], [2.96, -1.06, 14.94], [6.91, 1.9, 16.58], [3.98, 0.96, 16.44], [2.98, 3.94, 16.52], [4.93, -1.98, 16.48], [1.02, -0.08, 16.49], [4.95, 2.97, 18.03], [5.96, -0.03, 18.05], [-1.0, 0.97, 18.06], [1.96, 1.96, 18.05], [2.98, -1.03, 18.07], [6.97, 1.98, 19.64], [2.98, 3.96, 19.63], [3.97, 0.98, 19.62], [4.97, -2.01, 19.64], [1.0, -0.02, 19.64], [4.97, 2.97, 21.18], [5.97, -0.01, 21.19], [3.98, 5.96, 21.18], [1.98, 1.98, 21.22], [3.0, -1.02, 21.24], [6.97, 2.0, 22.78], [2.99, 3.95, 22.78], [0.0, 2.98, 22.76], [3.95, 0.98, 22.79], [1.03, -0.0, 22.79], [6.48, 4.53, 3.4], [7.47, 7.44, 3.4], [9.47, 3.49, 3.42], [10.44, 6.48, 3.42], [13.47, 5.48, 3.42], [10.46, 1.52, 4.97], [8.48, 5.48, 4.97], [12.46, 7.48, 5.01], [11.47, 4.5, 5.01], [9.47, 8.48, 5.01], [6.49, 4.5, 6.57], [9.47, 3.5, 6.58], [7.48, 7.48, 6.56], [10.46, 6.49, 6.57], [13.46, 5.5, 6.57], [5.5, 6.5, 8.16], [8.48, 5.49, 8.17], [7.48, 2.52, 8.18], [11.46, 4.5, 8.15], [9.48, 8.48, 8.16], [6.48, 4.52, 9.77], [9.48, 3.49, 9.76], [10.49, 6.5, 9.73], [7.5, 7.5, 9.72], [13.46, 5.51, 9.71], [5.52, 6.54, 11.33], [7.48, 2.55, 11.34], [8.49, 5.47, 11.36], [9.54, 8.47, 11.31], [11.44, 4.5, 11.28], [7.64, 7.58, 12.79], [8.36, 10.39, 12.76], [6.24, 4.69, 13.0], [9.71, 3.29, 12.99], [10.62, 6.54, 12.81], [8.55, 5.21, 14.22], [11.26, 4.92, 14.78], [9.76, 7.94, 14.76], [6.76, 6.97, 15.02], [4.06, 5.98, 14.94], [7.4, 2.77, 14.24], [11.93, 6.93, 16.44], [9.0, 6.02, 16.59], [7.95, 8.94, 16.49], [9.89, 3.05, 16.37], [6.03, 4.88, 16.37], [9.95, 7.96, 18.05], [10.97, 4.95, 18.03], [3.99, 5.95, 18.04], [6.94, 6.95, 18.07], [7.96, 3.96, 18.04], [11.95, 6.95, 19.61], [7.96, 8.95, 19.63], [8.95, 5.96, 19.65], [9.95, 2.98, 19.6], [5.98, 4.96, 19.61], [9.96, 7.95, 21.18], [10.96, 4.97, 21.18], [8.96, 10.94, 21.2], [6.96, 6.96, 21.24], [7.98, 3.96, 21.22], [11.95, 6.98, 22.77], [7.98, 8.94, 22.77], [4.98, 7.96, 22.78], [8.93, 5.96, 22.8], [6.02, 4.97, 22.78], [3.4, 5.46, 12.72]], "top_of_the_easiest_route_A": [[8.54, 0.08, 0.0], [5.4, 1.92, 0.0], [1.43, -0.25, 0.39], [2.55, 2.24, 0.39], [3.64, 0.35, 1.73], [5.33, -3.34, 1.73], [6.58, -0.43, 1.92], [7.37, 2.43, 1.92], [4.48, 3.49, 1.95], [4.99, 2.98, 24.25], [3.92, 5.87, 24.27], [6.05, 0.1, 24.27], [3.14, -1.15, 24.47], [1.84, 2.14, 24.47], [3.74, 1.05, 25.81], [1.25, -0.07, 25.81], [13.52, 5.06, 0.0], [10.38, 6.9, 0.0], [6.41, 4.73, 0.39], [7.53, 7.23, 0.39], [8.62, 5.33, 1.73], [10.31, 1.65, 1.73], [11.56, 4.55, 1.92], [12.35, 7.41, 1.92], [9.46, 8.47, 1.95], [9.97, 7.96, 24.25], [8.91, 10.85, 24.27], [11.03, 5.08, 24.27], [8.13, 3.83, 24.47], [6.83, 7.12, 24.47], [8.72, 6.03, 25.81], [6.23, 4.91, 25.81], [1.48, -0.44, 3.4], [2.47, 2.47, 3.41], [4.47, -1.48, 3.43], [5.44, 1.51, 3.43], [8.47, 0.51, 3.43], [5.44, -3.45, 4.97], [3.46, 0.52, 4.96], [7.43, 2.52, 5.0], [6.44, -0.47, 5.01], [4.45, 3.52, 5.02], [1.45, -0.45, 6.56], [4.44, -1.45, 6.58], [2.45, 2.54, 6.57], [5.43, 1.54, 6.59], [8.42, 0.54, 6.58], [0.45, 1.55, 8.13], [3.43, 0.56, 8.14], [2.44, -2.44, 8.15], [6.41, -0.44, 8.17], [4.43, 3.54, 8.18], [1.43, -0.43, 9.67], [4.41, -1.43, 9.76], [5.4, 1.58, 9.77], [2.45, 2.62, 9.74], [8.39, 0.51, 9.72], [3.25, 0.57, 11.21], [4.51, 3.57, 11.45], [6.24, -0.31, 11.4], [2.45, 2.9, 12.8], [2.58, 6.12, 13.12], [1.27, 0.06, 13.2], [4.89, -2.0, 13.28], [6.76, 2.06, 13.45], [4.23, 0.96, 13.45], [6.16, -0.15, 14.82], [4.94, 3.02, 14.91], [1.99, 1.83, 15.02], [-0.9, 1.03, 15.01], [3.04, -1.12, 14.84], [7.0, 1.93, 16.5], [4.07, 0.9, 16.48], [3.05, 3.89, 16.5], [5.04, -2.06, 16.45], [1.08, -0.11, 16.46], [5.03, 2.93, 18.06], [6.04, -0.06, 18.03], [-0.93, 0.93, 18.06], [2.04, 1.92, 18.08], [3.05, -1.07, 18.02], [7.02, 1.94, 19.63], [3.04, 3.93, 19.64], [4.03, 0.94, 19.63], [5.03, -2.04, 19.62], [1.05, -0.06, 19.63], [5.01, 2.95, 21.19], [6.01, -0.04, 21.19], [4.02, 5.94, 21.19], [2.02, 1.96, 21.24], [3.03, -1.04, 21.22], [6.99, 1.99, 22.78], [3.01, 3.94, 22.78], [0.02, 2.97, 22.78], [3.97, 0.97, 22.79], [1.06, -0.02, 22.79], [6.46, 4.54, 3.41], [7.45, 7.45, 3.41], [9.45, 3.5, 3.42], [10.42, 6.49, 3.42], [13.45, 5.49, 3.43], [10.43, 1.54, 4.96], [8.44, 5.5, 4.95], [12.42, 7.5, 5.0], [11.43, 4.51, 5.0], [9.43, 8.5, 5.0], [6.42, 4.53, 6.57], [9.42, 3.53, 6.56], [7.42, 7.52, 6.57], [10.41, 6.52, 6.56], [13.41, 5.53, 6.6], [5.41, 6.53, 8.15], [8.39, 5.53, 8.1], [7.42, 2.54, 8.14], [11.4, 4.54, 8.16], [9.41, 8.52, 8.14], [6.37, 4.54, 9.73], [9.41, 3.55, 9.67], [10.38, 6.53, 9.69], [7.39, 7.56, 9.72], [13.34, 5.54, 9.8], [5.35, 6.5, 11.23], [7.56, 2.59, 11.16], [8.3, 5.46, 11.16], [9.56, 8.43, 11.27], [11.24, 4.64, 11.35], [7.49, 7.75, 12.69], [8.5, 10.24, 12.67], [6.43, 4.96, 13.07], [9.64, 2.98, 13.19], [12.3, 7.72, 11.31], [9.37, 5.9, 13.38], [11.12, 4.77, 14.85], [10.07, 7.97, 14.71], [7.07, 6.84, 15.0], [4.2, 5.84, 14.91], [8.04, 3.96, 14.99], [12.03, 6.88, 16.37], [9.1, 5.92, 16.47], [8.06, 8.89, 16.44], [10.01, 2.93, 16.51], [6.07, 4.91, 16.51], [10.03, 7.91, 18.0], [11.03, 4.92, 18.04], [4.05, 5.92, 18.04], [7.04, 6.92, 18.06], [8.03, 3.93, 18.08], [12.01, 6.93, 19.6], [8.02, 8.92, 19.61], [9.02, 5.94, 19.63], [10.01, 2.94, 19.64], [6.03, 4.94, 19.64], [10.0, 7.93, 21.18], [11.0, 4.95, 21.19], [9.0, 10.92, 21.2], [7.0, 6.94, 21.24], [8.02, 3.95, 21.24], [11.97, 6.97, 22.76], [7.99, 8.93, 22.77], [5.0, 7.95, 22.77], [8.95, 5.95, 22.79], [6.04, 4.97, 22.79], [0.47, 1.58, 11.13]]}, "run_times": ["search for forms and paths on the learned potential PET-OMAD, 19 runs (163 to 165 atoms): 1 to 1,097 s each on 8 vCPUs (AMD EPYC 9755, AMD EPYC 9845).", "search for forms and paths on the learned potential PET-OMAD, 2 runs (163 to 165 atoms): 1,772 to 7,125 s each on 16 vCPUs (AMD EPYC 9755, Intel Xeon 6975P-C).", "force constants on the learned potential PET-OMAD, from which DFT's optimiser starts, 20 runs (163 to 165 atoms): 44 to 247 s each on 8 vCPUs (AMD EPYC 9755).", "r²SCAN relaxations of forms, paths and saddles in the DFT code, 27 runs (163 to 165 atoms): 25 to 150 s each on one H100.", "r²SCAN single point, with a search for lower electronic states, in the DFT code, 27 runs (127 to 165 atoms): 34 to 68 s each on one H100.", "PBEsol stresses of the perfect crystal, for its lattice, in the DFT code (1 atoms): 5 s on 16 vCPUs (AMD EPYC).", "PBEsol single point, with a search for lower electronic states, in the DFT code, 14 runs (127 to 165 atoms): 24 to 35 s each on one H100.", "RPBE stresses of the perfect crystal, for its lattice, in the DFT code (1 atoms): 4 s on 16 vCPUs (AMD EPYC).", "RPBE single point, with a search for lower electronic states, in the DFT code, 14 runs (127 to 165 atoms): 18 to 31 s each on one H100.", "r²SCAN single point, with a search for lower electronic states, in the DFT code (164 atoms): 46 s on one H200.", "search for forms and paths on the learned potential PET-MAD, 7 runs (127 to 129 atoms): 3 to 1,276 s each on 8 vCPUs (AMD EPYC).", "r²SCAN relaxations of forms, paths and saddles in the DFT code, 6 runs (127 to 128 atoms): 231 to 1,369 s each on 8 vCPUs (AMD EPYC 9755).", "r²SCAN single point, with a search for lower electronic states, in the DFT code (128 atoms): 265 s on 16 vCPUs (AMD EPYC).", "PBEsol single point, with a search for lower electronic states, in the DFT code (128 atoms): 26 s on one H200.", "RPBE single point, with a search for lower electronic states, in the DFT code (128 atoms): 15 s on one H200."]}